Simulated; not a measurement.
{"material": "amorphous SiO₂/largely crystalline HfO₂ with an oxide layer of 75% Y and 25% Mo", "family": "dipole layers between amorphous silica and largely crystalline hafnia", "design": {"dopant": "Y", "codopant": "Mo", "share": 25}, "added_cations_1e14_per_cm2": {"Mo": 1.81, "Y": 5.44}, "method": "Learned potentials made this structure. NEP89 quenched the two films, and PET-MAD relaxed them, and then, with every mass set to 25 u, melted the middle of the stack at 5000 K, held it at 3200 K for 4.5 ps, cooled it to 1400 K in 9 ps and then to 100 K, and relaxed it. r²SCAN at 500 eV (PAW, Γ point, dipole correction) then relaxed it for up to 12 steps, towards 0.12 eV/Å. Atoms tagged 0 stayed where the potentials put them, and those tagged 2 moved as one body. The undoped stacks' and crystalline oxides' values were calculated beforehand in the DFT code, with the same PAW files. A threshold shift is the vacuum step of a blank, which is the same stack with a layer of HfO₂, less this stack's.", "check_against_measurements": "This method missed its check: for six elements, differences between mean shifts were 0.32 V off, where 0.25 was allowed and predicting no change gives 0.44. That supports a large change's direction, and not its size. The other quantities are unchecked. No measured shift was compared for Mo. Measured with Y alone, in other stacks: −0.14 V for 0.1 nm of its oxide, and −0.22 V for 0.7 nm (Zheng et al., IEEE Transactions on Electron Devices, 2022).", "limits": "There is no silicon channel, gate metal or fixed charge, and the layer was put at the interface by hand. The potentials have no explicit long-range electrostatics. PET-MAD's energies favour large dipoles more than r²SCAN's do, so it probably exaggerates differences between layers. The slab's free faces can set its gap. The melt's height is fixed by an assumed volume for each oxide, which the added thickness mostly repeats.", "note": "This is one small glass. Its step scatters from glass to glass by 0.6 to 1.2 V, depending on the layer, so only the mean of many is a prediction. A state's shares are as the DFT code divides it among the atoms, and another division would give other shares.", "zero_of_the_shifts": "The blank only adds HfO₂ to HfO₂, which should shift nothing, yet its vacuum step lies 0.26 ± 0.05 V from that of the stack with no layer, for an unknown cause. So the zero of these shifts is unsure by about that much, and those from the blank were mostly more negative than the measured ones.", "threshold_shift_of_all_cells_V": {"mean": -0.419, "standard_error": 0.08, "cells": 128, "mean_from_the_stack_with_no_layer": -0.154}, "r2SCAN": {"vacuum_step_hafnia_less_silica_eV": -1.349, "slab_gap_eV": 2.64, "highest_filled_state_shares": {"O": 0.96, "Si": 0.0, "Hf": 0.04, "Y": 0.0, "Mo": 0.0}, "lowest_empty_state_shares": {"O": 0.36, "Si": 0.0, "Hf": 0.04, "Y": 0.01, "Mo": 0.6}, "threshold_shift_V": -0.002, "largest_force_left_eV_per_angstrom": 0.071, "dopants": {"Mo": {"effective_coordination_number": 4.13, "oxygen_bond_angstrom": 1.792, "share_of_its_oxygens_on_Si": 0.0, "share_of_its_oxygens_on_Hf": 0.67}, "Y": {"effective_coordination_number": 5.24, "oxygen_bond_angstrom": 2.261, "share_of_its_oxygens_on_Si": 0.31, "share_of_its_oxygens_on_Hf": 0.73}}, "Si_O_Si_bridges": 43, "oxygens_on_one_Si": 10, "O_O_bonds": 0}, "structure_from_the_learned_potentials": {"cell_angstrom": [10.5, 10.5, 30.0], "elements": "O O O O Si O O Si O Si O Si O O O O O Si Si O O Si Si Si O Si O O O Si O O O Si Si O O O Si O Si O O Si O Si O O Si O O O O O Si O O O O O O Si O Si Si O O O Si O O Si O O Hf O O O O O Hf O Hf Hf O O O Hf Hf O Hf Hf O O Hf Hf O O O O O O O O O Hf O O Hf Hf O O O O O O O Hf O O O Hf Hf Hf O Hf Hf O O O Hf O O O Hf O O O Hf O Hf O Hf O O O O Y Y O O O Y O O O Y Mo Y O O Mo O O O Y O", "tags": "11101010110011101010101001111111010100000111000000000001100111001111000111221212221211212222211111112212122121221211212111211122221221122111212211111111111111111111111", "positions_angstrom": [[2.648, 5.902, 11.744], [7.798, 8.25, 9.995], [10.013, 3.998, 10.385], [5.884, 2.443, 5.764], [0.28, 2.845, 11.173], [0.564, 1.267, 5.679], [6.619, 2.128, 12.411], [8.22, 1.629, 8.564], [8.848, 6.03, 9.576], [3.807, 5.388, 10.744], [4.979, 0.571, 7.53], [3.121, 4.092, 7.947], [7.366, 10.261, 11.678], [0.826, 9.542, 10.122], [1.022, 0.059, 12.75], [8.508, 2.124, 5.524], [9.55, 8.952, 11.891], [9.2, 8.319, 6.141], [1.592, 8.385, 9.261], [8.0, 7.351, 5.535], [5.684, 0.936, 10.126], [5.835, 0.018, 8.782], [7.999, 8.803, 11.501], [1.862, 1.843, 9.041], [3.276, 1.653, 5.895], [4.46, 7.819, 9.294], [8.16, 1.858, 10.174], [3.218, 4.917, 9.324], [10.363, 6.013, 11.948], [1.268, 6.692, 11.495], [8.015, 5.028, 11.971], [1.111, 6.965, 9.895], [7.012, 6.582, 7.812], [9.21, 5.274, 10.955], [3.934, 6.487, 6.434], [3.129, 8.609, 9.728], [9.583, 1.3, 7.761], [5.411, 6.386, 5.74], [4.66, 1.943, 6.714], [0.157, 7.94, 5.492], [6.974, 6.236, 6.211], [9.97, 2.425, 12.495], [3.159, 1.928, 10.023], [0.448, 4.618, 17.608], [1.915, 0.639, 7.95], [9.534, 1.0, 6.157], [1.792, 3.168, 8.079], [2.84, 7.321, 5.575], [8.152, 7.243, 8.772], [7.395, 0.229, 8.376], [2.162, 9.77, 5.689], [4.149, 7.168, 7.876], [7.429, 4.682, 5.893], [3.195, 5.057, 6.659], [1.643, 8.293, 6.072], [3.676, 1.791, 12.697], [4.814, 6.632, 10.385], [9.048, 9.944, 5.89], [7.467, 2.858, 7.806], [7.337, 7.858, 12.65], [4.315, 3.991, 11.49], [6.951, 1.243, 11.145], [4.41, 3.12, 7.803], [1.981, 0.748, 6.304], [3.233, 2.693, 11.453], [0.59, 1.728, 10.036], [5.556, 8.965, 9.074], [1.757, 3.323, 11.702], [7.337, 3.072, 6.198], [9.196, 7.953, 7.744], [1.437, 8.235, 7.669], [0.584, 9.375, 11.738], [1.572, 1.391, 14.998], [0.498, 8.516, 20.898], [2.201, 0.552, 24.08], [0.449, 6.95, 24.504], [8.939, 10.42, 14.384], [2.204, 9.798, 22.496], [4.098, 4.316, 15.383], [5.702, 9.806, 22.492], [9.2, 0.553, 24.078], [5.702, 7.279, 22.693], [5.469, 5.4, 16.283], [5.701, 0.556, 24.077], [8.035, 5.957, 19.935], [9.526, 3.892, 18.283], [5.701, 2.029, 22.687], [8.891, 7.018, 16.912], [7.452, 8.392, 22.976], [7.452, 4.51, 24.449], [5.701, 5.805, 24.081], [0.453, 3.138, 22.978], [3.952, 4.509, 24.453], [0.605, 3.313, 20.805], [9.277, 7.593, 20.324], [8.053, 3.496, 16.688], [7.486, 3.4, 20.759], [6.864, 6.698, 17.424], [5.151, 5.721, 19.683], [1.75, 4.202, 18.602], [0.451, 4.508, 24.449], [9.202, 7.274, 22.683], [3.525, 0.654, 20.475], [7.454, 6.952, 24.503], [5.761, 1.542, 19.492], [7.452, 3.142, 22.975], [2.201, 7.271, 22.69], [6.774, 4.057, 15.141], [3.95, 8.39, 22.98], [9.3, 4.349, 20.345], [7.452, 9.76, 24.451], [0.45, 9.758, 24.447], [0.083, 5.939, 20.465], [2.201, 2.021, 22.688], [4.475, 1.522, 15.328], [3.961, 8.652, 20.891], [3.949, 6.951, 24.508], [5.727, 3.673, 19.808], [9.202, 2.024, 22.688], [4.811, 9.236, 13.79], [3.78, 3.449, 20.649], [2.304, 2.186, 19.692], [3.951, 3.142, 22.978], [6.383, 7.228, 19.304], [5.998, 6.582, 14.731], [2.122, 9.588, 20.357], [2.201, 5.802, 24.082], [5.701, 4.557, 22.494], [3.951, 1.701, 24.504], [3.953, 9.76, 24.453], [6.456, 8.483, 14.363], [7.45, 1.703, 24.502], [9.199, 9.802, 22.493], [3.97, 6.738, 16.931], [5.325, 10.286, 20.474], [9.202, 4.551, 22.492], [0.451, 1.699, 24.507], [8.454, 7.734, 15.153], [10.392, 1.305, 14.015], [2.244, 8.353, 18.668], [9.201, 5.804, 24.075], [7.219, 1.586, 17.013], [0.452, 8.388, 22.975], [2.204, 4.55, 22.497], [1.465, 8.105, 12.266], [8.812, 5.211, 15.974], [0.17, 6.205, 17.619], [5.291, 2.948, 13.838], [2.646, 2.9, 16.18], [3.317, 1.935, 17.995], [9.108, 2.116, 15.538], [1.561, 7.979, 15.86], [3.215, 0.102, 14.096], [0.769, 3.921, 16.223], [6.285, 3.998, 17.808], [8.805, 8.167, 18.558], [8.033, 5.813, 13.942], [2.83, 8.142, 16.976], [5.166, 0.682, 17.33], [3.632, 9.645, 16.444], [5.607, 9.211, 18.83], [8.29, 0.337, 16.052], [6.727, 9.82, 15.964], [1.148, 0.624, 19.598], [7.371, 8.339, 20.842], [2.19, 5.356, 20.458], [9.427, 10.221, 17.122]]}, "structure_after_r2SCAN": {"cell_angstrom": [10.5, 10.5, 30.0], "elements": "O O O O Si O O Si O Si O Si O O O O O Si Si O O Si Si Si O Si O O O Si O O O Si Si O O O Si O Si O O Si O Si O O Si O O O O O Si O O O O O O Si O Si Si O O O Si O O Si O O Hf O O O O O Hf O Hf Hf O O O Hf Hf O Hf Hf O O Hf Hf O O O O O O O O O Hf O O Hf Hf O O O O O O O Hf O O O Hf Hf Hf O Hf Hf O O O Hf O O O Hf O O O Hf O Hf O Hf O O O O Y Y O O O Y O O O Y Mo Y O O Mo O O O Y O", "tags": "11101010110011101010101001111111010100000111000000000001100111001111000111221212221211212222211111112212122121221211212111211122221221122111212211111111111111111111111", "positions_angstrom": [[2.62, 5.914, 11.735], [7.782, 8.284, 9.942], [10.069, 4.023, 10.309], [5.884, 2.443, 5.764], [0.298, 2.873, 11.137], [0.564, 1.267, 5.679], [6.643, 2.135, 12.392], [8.22, 1.629, 8.564], [8.853, 6.043, 9.565], [3.784, 5.409, 10.735], [4.979, 0.571, 7.53], [3.121, 4.092, 7.947], [7.321, 10.252, 11.669], [0.805, 9.543, 10.086], [0.998, 0.095, 12.67], [8.508, 2.124, 5.524], [9.522, 8.968, 11.845], [9.2, 8.319, 6.141], [1.574, 8.375, 9.255], [8.0, 7.351, 5.535], [5.686, 0.955, 10.113], [5.835, 0.018, 8.782], [7.98, 8.812, 11.447], [1.862, 1.843, 9.041], [3.276, 1.653, 5.895], [4.444, 7.822, 9.296], [8.177, 1.849, 10.174], [3.2, 4.926, 9.32], [10.327, 6.004, 11.939], [1.232, 6.694, 11.49], [8.001, 4.948, 11.882], [1.078, 6.96, 9.89], [7.012, 6.582, 7.812], [9.214, 5.249, 10.912], [3.934, 6.487, 6.434], [3.106, 8.588, 9.745], [9.583, 1.3, 7.761], [5.411, 6.386, 5.74], [4.66, 1.943, 6.714], [0.157, 7.94, 5.492], [6.974, 6.236, 6.211], [9.967, 2.508, 12.456], [3.176, 1.939, 9.986], [0.377, 4.689, 17.384], [1.915, 0.639, 7.95], [9.534, 1.0, 6.157], [1.792, 3.168, 8.079], [2.84, 7.321, 5.575], [8.152, 7.243, 8.772], [7.395, 0.229, 8.376], [2.162, 9.77, 5.689], [4.149, 7.168, 7.876], [7.429, 4.682, 5.893], [3.195, 5.057, 6.659], [1.643, 8.293, 6.072], [3.688, 1.783, 12.617], [4.805, 6.641, 10.39], [9.048, 9.944, 5.89], [7.467, 2.858, 7.806], [7.305, 7.817, 12.532], [4.309, 4.014, 11.47], [6.954, 1.245, 11.129], [4.41, 3.12, 7.803], [1.981, 0.748, 6.304], [3.241, 2.709, 11.406], [0.601, 1.718, 10.042], [5.528, 8.978, 9.086], [1.773, 3.338, 11.676], [7.337, 3.072, 6.198], [9.196, 7.953, 7.744], [1.437, 8.235, 7.669], [0.554, 9.387, 11.697], [1.552, 1.39, 14.923], [0.374, 8.64, 20.671], [2.07, 0.672, 23.857], [0.317, 7.071, 24.281], [8.895, 10.48, 14.22], [2.073, 9.919, 22.272], [4.061, 4.371, 15.227], [5.57, 9.926, 22.269], [9.069, 0.673, 23.855], [5.57, 7.399, 22.47], [5.418, 5.454, 16.139], [5.57, 0.676, 23.853], [7.935, 6.059, 19.725], [9.471, 3.97, 18.082], [5.57, 2.149, 22.463], [8.836, 7.083, 16.736], [7.321, 8.513, 22.753], [7.32, 4.63, 24.226], [5.57, 5.925, 23.858], [0.321, 3.258, 22.755], [3.821, 4.63, 24.229], [0.499, 3.439, 20.586], [9.152, 7.708, 20.135], [7.999, 3.522, 16.522], [7.378, 3.503, 20.545], [6.797, 6.752, 17.216], [5.078, 5.785, 19.39], [1.67, 4.26, 18.378], [0.32, 4.628, 24.226], [9.07, 7.394, 22.46], [3.422, 0.732, 20.269], [7.323, 7.073, 24.28], [5.668, 1.613, 19.309], [7.321, 3.263, 22.752], [2.07, 7.391, 22.467], [6.744, 4.105, 14.995], [3.819, 8.511, 22.757], [9.186, 4.457, 20.13], [7.32, 9.881, 24.228], [0.318, 9.878, 24.223], [-0.039, 6.054, 20.262], [2.07, 2.142, 22.465], [4.447, 1.588, 15.197], [3.841, 8.735, 20.664], [3.818, 7.071, 24.285], [5.619, 3.737, 19.609], [9.071, 2.144, 22.465], [4.751, 9.225, 13.624], [3.672, 3.544, 20.459], [2.219, 2.273, 19.493], [3.819, 3.262, 22.754], [6.292, 7.32, 19.068], [5.953, 6.609, 14.579], [2.007, 9.683, 20.121], [2.07, 5.922, 23.858], [5.569, 4.677, 22.271], [3.819, 1.822, 24.281], [3.821, 9.88, 24.23], [6.398, 8.504, 14.214], [7.319, 1.823, 24.278], [9.068, 9.922, 22.27], [3.926, 6.83, 16.741], [5.226, 10.351, 20.256], [9.071, 4.671, 22.269], [0.32, 1.82, 24.284], [8.42, 7.791, 14.985], [10.378, 1.346, 13.941], [2.137, 8.429, 18.444], [9.07, 5.924, 23.852], [7.227, 1.595, 16.898], [0.321, 8.508, 22.752], [2.072, 4.67, 22.274], [1.414, 8.114, 12.25], [8.753, 5.267, 15.843], [0.132, 6.284, 17.426], [5.262, 3.01, 13.727], [2.596, 2.974, 16.01], [3.285, 2.043, 17.827], [9.087, 2.144, 15.413], [1.532, 8.043, 15.622], [3.195, 0.117, 13.995], [0.714, 4.007, 15.993], [6.236, 4.019, 17.626], [8.631, 8.24, 18.372], [8.001, 5.839, 13.802], [2.77, 8.217, 16.77], [5.135, 0.764, 17.161], [3.584, 9.725, 16.275], [5.503, 9.299, 18.593], [8.254, 0.346, 15.894], [6.667, 9.866, 15.785], [1.053, 0.721, 19.354], [7.228, 8.452, 20.631], [2.044, 5.45, 20.234], [9.419, 10.189, 16.912]]}, "run_times": ["melt and quench of 2 cells with the learned potential PET-MAD, 64 runs (167 atoms): 3,238 to 5,527 s each on 4 vCPUs (AMD EPYC, Intel Xeon).", "r²SCAN relaxation, 128 runs (167 atoms): 131 to 953 s each on 16 vCPUs (AMD EPYC, Intel Xeon).", "HSE06 single point, 4 runs (167 atoms): 482 to 805 s each on 16 vCPUs (AMD EPYC, Intel Xeon)."]}